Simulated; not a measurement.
{"fragment": "CH3N", "formula": "CH3N", "face": "ZrSi₂(021)", "about": "Part of a network of reactions for the thermal atomic layer deposition of ZrSi2 on itself. The slab was cut from the crystal at rev-vdW-DF2's lattice (a = 3.698, b = 14.789, c = 3.674 Å), and is 8.9 Å thick, with its lowest 56% of atoms held and Si outermost. In rev-vdW-DF2 it had the lowest surface energy, by only 2.8%, of 36 endings of 9 low-index faces that aren't polar, each in its smallest cell, at chemical potentials midway between those of the film's equilibria with its two neighbouring solids. In rev-vdW-DF2's tests of this slab with Cl, CO and an adatom, a finer k-mesh than the energies' moved an energy of adsorption by up to 0.02 eV (1.3%), a wider cell (where the site was the same) by 0.03 eV (2.3%), and more held layers by 0.10 eV (7.1%), where the percentages are of those energies' mean size. By rev-vdW-DF2's static energies this ending would take up more Si even at the film's Si-poor limit, so a lone fragment here binds to a face that would probably be partly covered.", "method": "Plane-wave PAW DFT. rev-vdW-DF2 made the structures and vibrations, from starts that learned potentials proposed, and r²SCAN+rVV10, optB88-vdW and RPBE are single points on those structures. optB88-vdW is close kin to rev-vdW-DF2, so their agreement shows little, and RPBE has no dispersion, so it binds large fragments too weakly. A star marks what is adsorbed. Each fragment is alone in its cell on a clean face, where a film that grows is crowded and rough. Energies are electronic, with no zero-point energy unless they say so. The slab is Zr18Si36, with its lowest 30 atoms held, in a cell of 0.92 nm² by 25 Å, with a dipole correction. Its k-mesh is 2×2 shifted for structures and 3×3 for energies, which are extrapolated from a Gaussian smearing of 0.2 eV. Each energy had a search for lower electronic states. rev-vdW-DF2's also tested for a magnet, and the other methods have spin only where it found one. Free molecules and solids were relaxed in rev-vdW-DF2 too, in cells and meshes of their own, and each method has one cutoff for them and the slab. Atoms count as bonded within 1.22 times the sum of their covalent radii plus 0.1 Å, and hollows of different stacking aren't told apart. Wavenumbers are with the slab held still, so by the reduced mass the stretch of a bond to one of its atoms is too low, by up to about half where that atom is much the lighter.", "search": "The learned potential PET-MAD relaxed 40 starts, which were made by docking it at random sites. It then tried 16 changes to the lowest. Another learned potential relaxed 96 more starts. DFT relaxed 2 of the proposed structures.", "known_errors": ["Against 9 binding energies of H, O and small molecules on Ru, Rh and Ir, derived from measurements, the mean absolute error was 0.33 eV (29% of the mean size) in rev-vdW-DF2, 0.49 (43%) in r²SCAN+rVV10, 0.33 (29%) in optB88-vdW and 0.29 (25%) in RPBE. In rev-vdW-DF2, all of them were too strong. RPBE's error is mostly that of NH₃ and two alkanes, which it binds too weakly or not at all. In rev-vdW-DF2, 7 differences between them of over 0.2 eV (0.61 on average) were 25% off, and 100% had the right sign. So rev-vdW-DF2 missed our pass mark (0.2 eV and 25%, with differences under 50% off and 85% right in sign). Trends between faces are barely tested. No measured case had a halogen, a precursor or a large ligand, or was on Mo or a compound.", "A random 75 early fragments were searched again, about three times as hard and from another seed. In rev-vdW-DF2 that found a state over 0.1 eV lower (3% of a mean formation energy) in 6 of them, by at most 0.8 eV. The larger ones among them had had about 50 to 65 starts on PET-MAD, where later ones have 112."], "formation_energy_eV": {"reaction": "CH4(g) + NH3(g) → CH3N* + 2 H2(g)", "rev-vdW-DF2": -0.14, "r²SCAN+rVV10": 0.03, "optB88-vdW": -0.24, "RPBE": 0.7, "range": "0.94 eV, 339% of their mean size (0.27 eV without RPBE)", "signs": "differ, but only by RPBE's"}, "in_rev-vdW-DF2": {"bonded": "N to 1 Si and 2 Zr", "bonds_to_the_slab_Å": {"N5–Si(s)": [1.77], "N5–Zr(s)": [2.29, 2.29]}, "own_bonds_Å": {"C1–H2": 1.1, "C1–H3": 1.1, "C1–H4": 1.1, "C1–N5": 1.48}, "bader_charge_e": -1.31, "bader_charges_e": {"C1": 0.31, "H2": 0.0, "H3": 0.02, "H4": 0.0, "N5": -1.65}, "work_function_eV": {"clean": 4.95, "with_it": 4.59}, "d_band_centre_of_the_bonded_atoms_when_clean_eV": 1.31, "largest_move_of_a_slab_atom_Å": 0.26, "wavenumbers_cm-1": "117 165 182 325 341 515 1034 1092 1097 1394 1425 1437 2896 2954 2989", "poses_and_their_eV_above_it_on_the_structures_mesh": [["N to 1 Si and 2 Zr", 0.0], ["N to 1 Si and 1 Zr", 0.33]], "structure_Å": "C1 0.00 0.00 1.83; H2 0.22 0.94 2.37; H3 0.91 -0.62 1.84; H4 -0.80 -0.53 2.38; N5 -0.39 0.26 0.43; Zr(s) -1.09 -1.38 -1.01; Zr(s) 0.87 1.53 -1.01; Si(s) -1.83 1.23 0.06"}, "run_times": ["a search for a fragment's poses with the learned potential PET-MAD (59 atoms): 139 s on 16 vCPUs (AMD EPYC).", "relaxations with a learned potential, and not DFT (59 atoms): 13 s on one shared H100.", "rev-vdW-DF2 relaxation of a slab, 3 runs (54 to 59 atoms): 18 to 456 s each on 16 vCPUs (AMD EPYC, Intel Xeon).", "rev-vdW-DF2 single point on a slab, with a search for lower electronic states, 3 runs (54 to 59 atoms): 11 to 214 s each on 16 vCPUs (AMD EPYC, Intel Xeon).", "r²SCAN+rVV10 single point on a slab, with a search for lower electronic states, 2 runs (54 to 59 atoms): 91 to 105 s each on 16 vCPUs (AMD EPYC, Intel Xeon).", "optB88-vdW single point on a slab, with a search for lower electronic states, 2 runs (54 to 59 atoms): 25 to 50 s each on 16 vCPUs (AMD EPYC, Intel Xeon).", "RPBE single point on a slab, with a search for lower electronic states, 2 runs (54 to 59 atoms): 16 to 33 s each on 16 vCPUs (AMD EPYC, Intel Xeon).", "rev-vdW-DF2 force constants of an adsorbate by finite differences in the DFT code (59 atoms): 1,225 s on 16 vCPUs (Intel Xeon)."]}